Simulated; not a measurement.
{"formula": "SrMg6In4", "space_group": "P-6m2", "property": "optical response and colour of a metal", "method": {"name": "r²SCAN", "program": "dft", "known_error": "In our tests on 21 metals, its reflectance near 633 nm missed the measured one by 4 percentage points in the median, but by 19 to 28 in copper, TiN and AuAl₂, and in an earlier test by 38 in VN."}, "notes": ["The spectrum is that of independent particles, without local fields or spin–orbit coupling. The free electrons' damping isn't calculated, but taken as 0.1 eV. The transitions between bands are smeared by 0.1 eV, and their lifetimes, which would smooth peaks and dips, are left out.", "A reflectance is a flat surface's at normal incidence, and the colour is that of its mirror reflection in daylight. They and ε are means over polarisations. The film is free-standing and has that mean ε, and the sunlight is AM1.5G. The sphere is far smaller than the wavelength, and a value for a range is a mean over photon energy.", "The lowest plasmon is taken as the first energy at which ε₁ rises through zero with an ε₂ under 2, or under 5 if that zero is sharp. The strongest peak of energy loss can lie far higher. Over 8 eV ε₁ often grazes zero, so the plasmon can be many eV wide, and another zero could have counted. Its energy hasn't been tested against measurement."], "values": {"unscreened_plasma_energy_of_free_electrons_eV": 4.04, "least_unscreened_plasma_energy_over_polarisations_eV": 3.86, "polarisation_of_plasmon_and_onset": "along c", "lowest_plasmon_eV": 11.24, "interband_onset_eV": null, "reflectance_percent": {"450 nm": 75, "550 nm": 69, "633 nm": 70, "650 nm": 69}, "permittivity_at_633_nm": {"ε1": -13, "ε2": 38}, "interband_ε2": {"0.5 eV": 83, "0.75 eV": 67, "1 eV": 44, "1.25 eV": 34, "1.5 eV": 31, "2 eV": 35, "3 eV": 9.9, "5 eV": 2.0}, "plasmonic_quality_−ε1/ε2_at_633_nm": 0.34, "colour_CIELAB": {"L*": 87, "a*": 1, "b*": -4, "C*": 4}, "sunlight_absorbed_by_an_opaque_piece_percent": 30, "daylight_through_a_10_nm_film_percent": 14, "width_of_hyperbolic_range_eV": 0.0, "absorption_of_a_small_sphere_in_water_um2_per_um3": {"400 to 700 nm": 9.6, "700 to 1350 nm": 4.0}, "mean_interband_ε2_from_800_to_2500_nm": 49}, "structure": {"cell": {"a": 8.325, "c": 4.645}, "sites": [["Sr", "1a", 0, 0, 0], ["Mg", "3j", 0.5336, 0.4664, 0], ["Mg", "3k", 0.2073, 0.7927, 0.5], ["In", "1c", "1/3", "2/3", 0], ["In", "3k", 0.8004, 0.1996, 0.5]], "relaxed_in": "r²SCAN", "starting_structure": "a calculated one from the Alexandria database"}, "ground_state": {"method": "r²SCAN", "program": "dft", "energy_above_hull_meV_per_atom": 17, "magnetic_order": "none"}, "notes_on_the_results": {"notes": ["The free electrons' plasma energy is 4.04 eV (3.9 across c and 4.4 along c). The plasmon is given for light polarised along c, where the crystal conducts best. That polarisation's ε₁ first rises through zero at 1.33 eV, but with an ε₂ of 22 that is too damped to count as a plasmon. The lowest zero that is sharp, or has little loss, is the plasmon at 11.24 eV.", "For light polarised along c, the ε₂ of the transitions between bands is already over 1 at 0.3 eV, the lowest energy that is looked at, so no onset is given. A clear window, in which it stays under 1 just above the plasmon, is looked for only where the plasmon lies under 5 eV.", "At 633 nm, depending on the polarisation, it reflects 69% across c and 72% along c, a contrast of 3 points.", "The absorption of a small sphere of it in water has no strong, clear peak between 0.5 and 5 eV, but rises to 200 μm² per μm³ by 5 eV. The sphere's plasmon needs ε₁ near −3.5 and a small ε₂.", "From 1.33 eV to 1.91 eV, ε₁ is negative for one polarisation and positive for another. But to count as hyperbolic it has to be larger in size than ε₂ in both, and no such range is 0.05 eV wide. Within that stretch it comes nearest at 1.81 eV, where ε is −13 + 32i across c and 20 + 47i along c."]}, "run_times": {"this_property": ["r²SCAN single point with independent-particle optics (11 atoms, 270 k-points, 83 empty bands): 20 min on 4 vCPUs (AMD EPYC)."]}}